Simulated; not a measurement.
{"formula": "Sc6NiTe2", "space_group": "P-62m", "property": "surface energy and work function", "of": {"face": "(0 0 0 1)", "terminations": ["Sc3Te2, with Sc3Ni at 1.87 Å beneath it as cut", "Sc3Ni, with Sc3Te2 at 1.87 Å beneath it as cut"]}, "method": {"name": "r²SCAN on a slab", "program": "dft", "known_error": "In our r²SCAN tests on four faces of Fe and Ni, work functions were 0.25 to 1.0 eV too low, and Fe's mean surface energy matched measurement; other magnets' are untested."}, "notes": ["Those differ slightly, which adds to the error of any difference between the runs, and can by itself fail a check.", "The slab was started in the crystal's magnetic order, and no other was tried at the face.", "The surface stress is rough: in our test on one face of a metal, it went from 0.8 to 1.9 N/m with the mesh and the thickness.", "The cut breaks 17.3 Sc–Sc (3.24 to 3.43 Å), 11.5 Sc–Te (3.04 Å) and 5.8 Sc–Ni (2.62 Å) bonds per nm², for the two new faces together.", "The slab's two sides differ, so its energy and stress are their means, and any pair of numbers is in the order of the terminations.", "The slab is bare and stoichiometric. A learned potential (PET-OMat) chose its cut and starting positions, from which r²SCAN relaxed it, with its middle held. A reconstruction may have been missed, and no other thickness was tried.", "The values leave out spin–orbit coupling."], "caution": "The crystal's structure or ground state is in some doubt; see the notes after the results.", "values": {"mean_surface_energy_J_per_m2": 1.17, "work_function_eV": [3.37, 3.25], "mean_tensile_surface_stress_averaged_over_directions_N_per_m": 0.8, "outer_atoms_move_out_from_slab_middle_A": [{"Sc": -0.19, "Te": 0.14}, {"Sc": -0.1, "Ni": -0.24}]}, "structure": {"cell": {"a": 7.75, "c": 3.747}, "sites": [["Sc", "3f", 0.3918, 0, 0], ["Sc", "3g", 0.7632, 0, 0.5], ["Ni", "1a", 0, 0, 0], ["Te", "2d", "1/3", "2/3", 0.5]], "relaxed_in": "r²SCAN", "starting_structure": "a calculated one from the Materials Project", "slab": {"atoms": 27, "thickness_A": 11.2, "surface_cell": {"a": 7.75, "b": 7.75, "gamma": 120.0}}}, "ground_state": {"method": "r²SCAN", "program": "dft", "energy_above_hull_meV_per_atom": 0, "magnetic_order": "ferromagnetic", "kind_of_order_is_decided_in_this_method": false}, "notes_on_the_results": {"notes": ["The remaining notes are on the crystal's structure and ground state.", "The magnetic order is undecided, since the lowest states are too close to rank with confidence. DFT often gives a metal weak moments that the real one lacks, so this one's may not be real."]}, "run_times": {"this_property": ["The learned potential PET-OMat, first guess at the structure, which DFT may not use (9 atoms): 8 s on 4 vCPUs (Intel Xeon).", "The learned potential PET-OMat, screening and relaxations of candidate slabs, 3 runs (at most 96 atoms): from 24 s (1 face) to 3.0 min (9 faces) on 16 vCPUs, summing to 4.3 min.", "r²SCAN relaxation in a fixed cell (18 atoms, 50 k-points, spin-polarised, cell with vacuum, 5 steps): 13 min on 4 vCPUs (Intel Xeon Platinum 8259CL).", "r²SCAN relaxation in a fixed cell, 3 runs (27 atoms, spin-polarised, cell with vacuum): from 82 s (25 k-points, 5 steps) to 3.1 min (30 k-points, 4 steps) on 16 vCPUs (AMD EPYC), summing to 7.2 min.", "r²SCAN single point, 5 runs (spin-polarised): from 35 s (9 atoms, 882 k-points) to 3.6 min (18 atoms, 105 k-points, cell with vacuum) on 16 vCPUs, summing to 11 min.", "r²SCAN single point, 2 runs (9 atoms, spin-polarised): 11 min (1,050 k-points) and 30 min (1,275 k-points) on 4 vCPUs (Intel Xeon 6975P-C).", "Together these used 9.7 vCPU-hours.", "These runs were for 4 cuts of its faces together."]}}